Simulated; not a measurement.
{"formula": "La2CoAgC", "space_group": "P4/mmm", "property": "electric field gradients and quadrupole couplings", "method": {"name": "r²SCAN", "program": "dft", "known_error": "In our tests on 74 crystals, none a known magnet or with a U, 83 quadrupole couplings lay typically 10% from the measured ones, but small ones can be far off, and in four salts with nearly degenerate d orbitals Fe's Mössbauer splittings were mostly 1.6 to 3 times too large."}, "notes": ["The gradients are for atoms at rest. Vzz is the tensor's principal value of largest size. A coupling is the size of eQVzz/h, for the isotope's tabulated quadrupole moment Q (Stone, IAEA, INDC(NDS)-0833, 2021).", "The gradients are those of the magnetic state, whose order, uneven filling of the orbitals or slight distortion can give a site a gradient or an asymmetry that the structure's symmetry forbids. Where it makes a site's atoms differ, the largest is given. An NQR line leaves out the hyperfine field of that order, which would split it.", "The remaining notes are on the crystal's structure and ground state.", "r²SCAN can give a metal moments that are too large, or that the real one lacks, and can choose the wrong order."], "caution": "Some of these results are doubtful; see the notes after them.", "structure": {"cell": {"a": 5.405, "c": 3.654}, "sites": [["La", "2e", 0, 0.5, 0.5], ["Co", "1a", 0, 0, 0], ["Ag", "1c", 0.5, 0.5, 0], ["C", "1b", 0, 0, 0.5]], "relaxed_in": "r²SCAN", "starting_structure": "a calculated one from the Open Quantum Materials Database"}, "values": {"sites": {"La": {"Vzz_1e21_V_per_m2": -29.4, "asymmetry": 0.19, "isotope": "139La", "quadrupole_coupling_size_MHz": 146, "highest_NQR_line_MHz": 31.3}, "Co": {"Vzz_1e21_V_per_m2": -8.19, "asymmetry": 0.0, "Vzz_axis": "along c (towards a neighbouring C)", "isotope": "59Co", "quadrupole_coupling_size_MHz": 83.1, "highest_NQR_line_MHz": 17.8}, "Ag": {"Vzz_1e21_V_per_m2": -2.56, "asymmetry": 0.0}, "C": {"Vzz_1e21_V_per_m2": -2.93, "asymmetry": 0.0}}}, "ground_state": {"method": "r²SCAN", "program": "dft", "energy_above_hull_meV_per_atom": 0, "magnetic_order": "antiferromagnetic"}, "notes_on_the_results": {"notes": ["By Löwdin's projections, Co's d orbitals hold 7.68 electrons, and dxy + dx²−y² − (dxz + dyz)/2 − dz² is +0.50, with z along the axis of Vzz. These counts move charge from anions to cations, so they compare only between sites with like neighbours, and to about 0.03 electron. A positive imbalance makes Vzz more positive, but uneven p orbitals, which aren't counted, often outweigh it.", "At La, Ag and C, a coarser mesh of k-points may change the gradient by up to a quarter, or by 0.04 × 10²¹ V/m² where it is small."]}, "run_times": {"this_property": ["r²SCAN single point with electric field gradients, 2 runs (10 atoms, spin-polarised): 29 s (864 k-points) and 53 s (1,936 k-points) on 16 vCPUs (AMD EPYC).", "r²SCAN single point (10 atoms, 400 k-points, spin-polarised): 48 s on 4 vCPUs (AMD EPYC).", "Together these used 25 vCPU-minutes."]}}